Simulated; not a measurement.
{"property": "capture of carriers at a defect's level", "host": "Hf₀.₅Zr₀.₅O₂ in hafnia's polar orthorhombic form, with Hf and Zr in alternate (001) planes", "formula": "HfZrO4", "space_group": "Pc", "defect": "Sc on a site of Hf next to W on a site of Hf", "symbol": "Sc_Hf–W_Hf", "level": "(-2/-3)", "series": ["Capture at the levels of Sc_Hf–W_Hf in Hf₀.₅Zr₀.₅O₂ in hafnia's polar orthorhombic form, with Hf and Zr in alternate (001) planes", "Capture at the (-2/-3) level of Sc_Hf in Hf₀.₅Zr₀.₅O₂ in hafnia's polar orthorhombic form, with Hf and Zr in alternate (001) planes, alone and with a neighbouring defect", "Capture at the (-2/-3) level of W_Hf in Hf₀.₅Zr₀.₅O₂ in hafnia's polar orthorhombic form, with Hf and Zr in alternate (001) planes, alone and with a neighbouring defect"], "method": "Every value is calculated by DFT, and not measured, in our plane-wave PAW DFT code. Each is under its method's name: the screened hybrid HSE06; DD-r²SCAN, which is r²SCAN with a share of 1/ε∞ = 0.205 of unscreened exact exchange; the middle-range hybrid HISS; or plain r²SCAN, whose gap is too narrow. The cell has 144 sites, on r²SCAN's lattice, with one mean-value k-point and smooth cutoffs centred on 510 eV (HSE06 and HISS) and 540 eV (DD-r²SCAN and r²SCAN). Each charge's start came from a search of many sites, shapes and spins in r²SCAN and HSE06, on an earlier build. HSE06 relaxed those starts. To find two states that a downhill path joins, one charge's structure is then given the other charge and relaxed. Each method relaxed both states at those spins, and followed each along the line through the minima, with closed shells kept unpolarised. Lower electronic states were searched for at both minima's structures, and not at the other points. The points take a looser SCF tolerance than the default, which moved a test's energy by under 0.2 meV. Where the carrier leaves its orbital on the defect, the difference of the two curves is extended as a straight line. Levels have Kumagai and Oba's correction (Phys. Rev. B 89, 195205), and count from that method's own band edges. The ions beyond the cell are added, as a second vibration that a point charge displaces, to the relaxation energies, Huang–Rhys factors, light, barriers and cross-sections. Cross-sections follow Alkauskas, Yan and Van de Walle (Phys. Rev. B 90, 075202), on each method's anharmonic curves. All take HSE06's electron–phonon coupling with the bands within 26 meV of the edge, uncorrected for the cell's charge, and a point charge's Sommerfeld factor at HSE06's harmonic mean mass. That analysis is by our own code. There is no spin–orbit coupling, dispersion term, vibrational entropy or narrowing of the gap by vibrations.", "lab_check": {"result": "This kind missed most of the marks that were set before it was compared with measurements. Only its levels passed. The figures are HSE06's, mostly for Si, Ge and GaN, and no gate oxide or silicon nitride was checked.", "levels": "Passed in HSE06 and DD-r²SCAN, and missed in the other two. 55 of 57 were found, and missed by 0.13 eV on average (10% of the gap), and by up to 0.67. DD-r²SCAN's missed by 0.13, HISS's by 0.18 and r²SCAN's by 0.28. Differences within a host missed by 0.14 eV, which is 90% of their mean size, though those over 0.2 eV had the right sign in 93% of pairs. The only three in oxides (Ga₂O₃ and ZnO) were all about 0.4 eV too shallow (34 to 71% of their depth). HSE06's gaps of GaN and AlN are 8% too narrow, and the other hybrids' 5 to 16% too wide. Oxides' gaps may be further off.", "relaxation_energies": "Missed. 20 were too large by 0.17 eV on average (53% of the measured mean), as an offset and not a factor, and the other hybrids' were larger still. In GaN about 0.07 eV of that comes from how the measured ones are defined. Changes within a host were good to 28%, and those over 0.1 eV had the right sign in 96% of pairs. Ten phonon energies were 37% too low, largely as they leave out the ions beyond the cell.", "light": "Missed. All 16 energies were too low, by 0.45 eV on average (17%; DD-r²SCAN's missed by 12% and HISS's by 11%) and by up to 1.3 in ZnO, though changes over 0.2 eV within a host all had the right sign. Ten widths in GaN were within 11% on average, but their order was unreliable.", "cross_sections": "Missed badly. 30 of 44 got a value. The 16 that release under three times their relaxation energy were off by a median factor of 10, and by up to 10⁵. The other 14 were off by a median factor of about 6,000, and by up to 10¹⁰ or more, nearly all too low, as were all 7 at attractive centres.", "barriers": "Missed. The cross-sections' own had a value for only 11, which missed by 0.02 eV on average, or as much as their size. Of the 16 classical barriers on the curves, 8 were under 0.1 eV, and the rest were 0.12 to 2.3 eV. So a high barrier or a small cross-section here doesn't show that the real capture is slow."}, "known_error": "A random sample, of 69 levels of 25 defects, was repeated in HSE06 in a cell about twice as large, at one k-point. In gaps over 2 eV the levels moved by 0.3% of the gap on average, the relaxation energies by 1.5% of their mean and the barriers by 5% of theirs. In narrower gaps those were 1.3%, 7% and 27%, the last mostly in a few cases. Cross-sections typically moved under twofold, but at worst by over 10⁵ (in Ge). By the later, fuller set of those repeats, about one in nine distances between the minima, and one in seven Huang–Rhys factors, moved by 10% or more. Searching 26 crossings in all coordinates changed their barriers by about 20% of their mean, and lowered 5 by over 0.1 eV. In a small cell, VASP's HSE06 repeated 172 sums of the two relaxation energies to 0.3% of their mean in the wider gaps, and to 0.5% in the narrower. In one more it ended in another electronic state, and was 55% higher. A barrier that rests on an extended curve is rough. Searching 61 defects again, with three times the random moves, found a lower state at 7 of their 183 stable charges (4%).", "definitions": "Q is the mass-weighted distance along the straight line from the higher charge's minimum (x = 0) to the lower's (x = 1). A charge's relaxation energy is its energy at the other's structure above its own minimum. Its phonon energy is from the cell's curvature along Q about that minimum, and its Huang–Rhys factor counts the phonons in its relaxation. A barrier on the curves is the least classical energy at which the two states meet, with the carrier at its band's edge. Tunnelling or a crossing off the line can make a real activation energy far lower, and a repulsive centre's field adds to it. Marcus's is (released − λ)²/4λ, for the mean relaxation energy λ, where the two are within twofold. A capture is inverted if it releases more than the final charge's relaxation energy. Light's energies are vertical ones, between the level and that band's edge. They're given where they lie in the gap and both charges keep the carrier on the defect, and don't show that it glows. A width is at half height, for a Gaussian. It takes one vibration along the line for all those in the cell, and so is narrower than they would give wherever soft and stiff ones both take part. A cross-section is for direct capture by many phonons alone, into one final structure, and is the coefficient over √(3kT/m), with the density-of-states mass. It leaves out capture through excited or hydrogen-like states, other vibrations, Auger capture and light, so a real one can be far larger. The carrier is taken to be in its band, though many oxides trap holes by themselves. A host's atom between the sites, with an empty site beside it, has sometimes just swung aside by about 1 Å, with its bonds whole. A small v is a vacancy.", "notes_with_values_in_HSE06_unless_they_name_another_method": ["In this host HSE06 traps a hole with no defect, about 0.35 eV from its band's edge. So a defect binds one only by as much as its level is deeper than that.", "Some of these results are doubtful; see the notes after them."], "band_gap_eV": {"HSE06": 5.62, "DD-r²SCAN": 6.33, "HISS": 6.49, "r²SCAN": 4.47}, "level_above_valence_band_eV": {"HSE06": 5.16, "DD-r²SCAN": 5.61, "HISS": 6.03, "r²SCAN": 4.24}, "distance_between_the_minima_u½Å": {"HSE06": 3.8, "DD-r²SCAN": 3.9, "HISS": 3.81, "r²SCAN": 3.99}, "longest_move_of_an_atom_Å": {"HSE06": 0.27, "DD-r²SCAN": 0.28, "HISS": 0.26, "r²SCAN": 0.31}, "part_of_each_relaxation_energy_from_ions_beyond_the_cell_eV": 0.29, "states": [{"charge": -2, "net_spin_μB": 3, "structure_in_HSE06": "One W lies 0.32 Å from a 7-fold site of Hf, with 6 O at 2.06 to 2.20 Å. One Sc lies on a 7-fold site of Hf, with 7 O at 2.04 to 2.35 Å. Those two atoms are 3.57 Å apart.", "relaxation_energy_eV": {"HSE06": 1.19, "DD-r²SCAN": 1.24, "HISS": 1.28, "r²SCAN": 1.12}, "phonon_energy_meV": {"HSE06": 23, "DD-r²SCAN": 23, "HISS": 24, "r²SCAN": 21}, "Huang_Rhys_factor": {"HSE06": 43.0, "DD-r²SCAN": 45.0, "HISS": 45.0, "r²SCAN": 43.0}}, {"charge": -3, "net_spin_μB": 2, "structure_in_HSE06": "One W lies 0.51 Å from a 7-fold site of Hf, with 6 O at 2.07 to 2.30 Å and 1 Zr at 2.87 Å. One Sc lies on a 7-fold site of Hf, with 7 O at 2.05 to 2.42 Å. Those two atoms are 3.38 Å apart.", "relaxation_is_a_rough_one_from_an_extended_curve_in": "HSE06, DD-r²SCAN, HISS and r²SCAN", "relaxation_energy_eV": {"HSE06": 1.01, "DD-r²SCAN": 1.06, "HISS": 1.08, "r²SCAN": 0.87}, "phonon_energy_meV": {"HSE06": 24, "DD-r²SCAN": 25, "HISS": 25, "r²SCAN": 22}, "Huang_Rhys_factor": {"HSE06": 33.0, "DD-r²SCAN": 35.0, "HISS": 35.0, "r²SCAN": 30.0}}], "electron_capture": {"reaction": "Sc_Hf–W_Hf(-2) + e⁻ → Sc_Hf–W_Hf(-3)", "centre": "repulsive", "energy_released_eV": {"HSE06": 0.46, "DD-r²SCAN": 0.72, "HISS": 0.47, "r²SCAN": 0.22}, "barrier_rests_on_an_extended_curve_in": "DD-r²SCAN", "barrier_on_the_curves_eV": {"HSE06": 0.09, "DD-r²SCAN": 0.03}, "Marcus's_barrier_eV": {"HSE06": 0.09, "DD-r²SCAN": 0.04, "HISS": 0.11, "r²SCAN": 0.15}, "absorbed_light_that_frees_the_carrier_eV": {"HSE06": 1.64, "DD-r²SCAN": 1.96, "HISS": 1.75, "r²SCAN": 1.35}, "direct_multiphonon_cross_section_at_300_K_cm²": {"HSE06": 2.6e-19, "DD-r²SCAN": 2.6e-18, "HISS": 1.5e-19, "r²SCAN": 2.5e-20}, "its_range_among_the_hybrids_in_decades": 1.2, "in_HSE06": {"coupling_eV_per_u½Å": 0.023, "coupling_taken_at": "Sc_Hf–W_Hf(-3)", "Sommerfeld_factor_at_300_K": 0.0004, "coefficient_at_300_K_cm³_per_s": 2.3e-12, "cross_section_cm²": {"150 K": 6.3e-21, "450 K": 1.5e-18}, "its_activation_energy_near_300_K_eV": 0.12}}, "hole_capture": {"reaction": "Sc_Hf–W_Hf(-3) + h⁺ → Sc_Hf–W_Hf(-2)", "centre": "attractive", "energy_released_eV": {"HSE06": 5.16, "DD-r²SCAN": 5.61, "HISS": 6.03, "r²SCAN": 4.24}, "barrier_on_the_curves_eV": {"HSE06": "over 2.5", "DD-r²SCAN": "over 2.5", "HISS": "over 2.5", "r²SCAN": "over 2.5"}, "Marcus's_barrier_eV": {"HSE06": "over 2.5", "DD-r²SCAN": "over 2.5", "HISS": "over 2.5", "r²SCAN": "over 2.5"}, "emitted_light_eV": {"HSE06": 3.98, "DD-r²SCAN": 4.37, "HISS": 4.75, "r²SCAN": 3.12}, "its_width_at_0_K_eV": {"HSE06": 0.5, "DD-r²SCAN": 0.5, "HISS": 0.52, "r²SCAN": 0.48}, "doubts_on_the_cross_section": "In HSE06 the capture releases over three times its relaxation energy, where one vibration gives far too little, and other routes usually take over. An attractive centre often captures much faster through its hydrogen-like states.", "direct_multiphonon_cross_section_at_300_K_cm²": {"HSE06": "under 1e-24", "DD-r²SCAN": "under 1e-24", "HISS": "under 1e-24", "r²SCAN": "under 1e-24"}, "in_HSE06": {"coupling_eV_per_u½Å": 0.01, "coupling_taken_at": "Sc_Hf–W_Hf(-3)", "Sommerfeld_factor_at_300_K": 27.0}}, "agreement_between_methods": {"the_level_lies": {"in the gap's upper half": "HSE06, DD-r²SCAN, HISS and r²SCAN"}, "the_lower_barrier_on_the_curves_is": {"the electron's": "HSE06, DD-r²SCAN, HISS and r²SCAN"}, "the_electron's_capture_is": {"not inverted": "HSE06, DD-r²SCAN, HISS and r²SCAN"}, "the_hole's_capture_is": {"inverted": "HSE06, DD-r²SCAN, HISS and r²SCAN"}, "range_of_λ_among_the_hybrids_as_percent_of_its_mean": 7}, "atoms_in_HSE06": {"orbital_that_takes_the_carrier": "By Löwdin's projections at x = 0.5 and one k-point, which can make like atoms differ, it has 37% on W1 (mostly d) and 31% on Zr1 (mostly d), and 4% on the half of the atoms that is furthest from the defect.", "bonds_and_near_distances_that_change_most_Å_from_-2_to_-3": ["Zr5–O1 3.092 → 2.737", "Zr1–W1 3.149 → 2.866", "O13–W1 2.821 → 3.017", "O9–W1 2.188 → 2.296", "O14–Zr1 2.114 → 2.216", "Zr3–O3 2.223 → 2.127"], "columns": "atom | place at x = 0, in Å from the defect's middle | move to x = 1, in Å | moments at x = 0 and 1, in μB | Bader charges likewise", "nearest_atoms": ["W1 | -1.21 1.31 0.09 | 0.18 -0.02 0.06 | 2.22 1.62 | 2.06 1.73", "Sc1 | 1.21 -1.31 -0.09 | -0.01 0.07 0.04 | 0.02 0.02 | 2.18 2.16", "O1 | 0.31 0.32 -0.91 | -0.10 -0.13 -0.21 | 0.08 0.05 | -1.34 -1.35", "O2 | -0.97 0.41 1.93 | -0.11 0.03 0.11 | 0.08 0.06 | -1.34 -1.33", "O3 | -0.18 2.79 1.21 | -0.07 0.14 0.01 | 0.06 0.04 | -1.37 -1.36", "O4 | -2.32 -0.27 -0.80 | 0.03 -0.01 0.09 | 0.06 0.04 | -1.36 -1.35", "O5 | -0.23 -2.30 1.17 | -0.02 0.01 0.01 | 0.00 0.00 | -1.39 -1.39", "O6 | 1.72 -0.29 1.74 | 0.00 -0.05 0.05 | 0.00 0.00 | -1.37 -1.38", "O7 | 2.95 -0.28 -0.86 | -0.02 0.01 0.02 | 0.00 0.00 | -1.37 -1.38", "O8 | 2.26 -2.69 -1.39 | -0.01 0.02 0.00 | 0.00 0.00 | -1.39 -1.40", "O9 | -2.81 2.38 1.12 | 0.00 -0.01 -0.01 | 0.04 0.02 | -1.37 -1.36", "O10 | -0.40 2.77 -1.36 | 0.01 -0.04 -0.01 | 0.05 0.06 | -1.38 -1.39", "O11 | 2.44 -2.68 1.17 | -0.01 -0.02 0.00 | 0.00 0.00 | -1.38 -1.39", "O12 | -0.44 -2.36 -1.40 | -0.02 -0.05 0.00 | 0.00 0.00 | -1.38 -1.37", "O13 | -3.19 2.55 -1.48 | -0.01 0.01 -0.02 | 0.03 0.01 | -1.34 -1.33", "Zr1 | 0.86 1.37 2.46 | -0.08 -0.01 -0.09 | 0.07 -0.08 | 2.69 2.47", "Zr2 | 3.46 -1.29 2.42 | 0.00 0.01 0.00 | 0.00 -0.01 | 2.73 2.72", "Zr3 | -1.79 3.73 2.42 | -0.02 0.00 0.00 | 0.02 0.01 | 2.73 2.72", "Zr4 | -1.80 -1.34 2.46 | -0.02 -0.01 0.02 | 0.04 0.03 | 2.71 2.70", "Zr5 | -1.77 -1.25 -2.58 | 0.05 0.07 0.08 | 0.03 0.01 | 2.73 2.72", "O14 | 2.22 2.39 3.71 | 0.01 0.00 -0.03 | 0.00 0.00 | -1.39 -1.40"]}, "curves_in_HSE06": {"columns": "x | Q in u½Å | the cell's energy in eV above its own minimum, of Sc_Hf–W_Hf(-2) | of Sc_Hf–W_Hf(-3). Brackets mark a point that the curve leaves out, as one charge's electrons are changing their state there or before it, and a dash one that wasn't obtained.", "points": ["-1.55 | -5.88 | 2.608 | –", "-1.17 | -4.44 | 1.418 | –", "-0.79 | -3.02 | 0.623 | –", "-0.40 | -1.52 | 0.149 | (0.856)", "0.00 | 0.00 | 0.000 | (0.651)", "0.25 | 0.95 | 0.055 | 0.435", "0.50 | 1.90 | 0.220 | 0.216", "0.75 | 2.85 | 0.500 | 0.059", "1.00 | 3.80 | 0.902 | 0.000", "1.39 | 5.30 | 1.808 | 0.175", "1.71 | 6.52 | 2.833 | 0.627", "2.04 | 7.75 | 4.163 | 1.425", "2.36 | 8.99 | 5.832 | 2.627"]}, "host_crystal": {"primitive_cell_Å": ["0.0000 5.0511 0.0000", "-0.0077 0.0000 5.0781", "5.2654 0.0000 -0.0080"], "supercell_matrix": [[-2, 1, -1], [1, -2, -1], [-1, -2, 1]], "nearest_image_Å": 12.5, "means_over_directions_in_r²SCAN": {"optical_permittivity": 4.88, "static_permittivity": 23.6, "mean_longitudinal_optical_phonon_meV": 83}, "masses_of_one_band_and_valley_in_HSE06": {"electron": {"density_of_states": 1.8, "harmonic_mean": 1.8}, "hole": {"density_of_states": 2.5, "harmonic_mean": 1.7}}}, "notes_on_the_results": {"notes_with_values_in_HSE06_unless_they_name_another_method": ["Sc_Hf–W_Hf(-3) is never the lowest charge (a negative U), by at least 0.02 eV: -2 and -4 are equal at 5.15 eV from the valence band's edge.", "In the search for starts this pair at -2 and -3 lay above its separated parts at every Fermi level, so there it isn't bound, and would last only while they can't move."]}, "run_times": ["HSE06 relaxation and search for lower electronic states in our DFT code, 3 runs (144 atoms): 34 to 46 s each on one H100.", "HSE06 in our DFT code: both charges' relaxations, the points of both curves, and the searches for lower electronic states (144 atoms): 302 s on one H100.", "HSE06 relaxation of the perfect supercell, and band edges in the primitive cell, in our DFT code (144 atoms): 24 s on one H200.", "HSE06 electron–phonon couplings with the band edges in our DFT code (144 atoms): 189 s on one H100.", "DD-r²SCAN in our DFT code: both charges' relaxations, the points of both curves, and the searches for lower electronic states (144 atoms): 439 s on one H100.", "DD-r²SCAN relaxation of the perfect supercell, and band edges in the primitive cell, in our DFT code (144 atoms): 24 s on one H200.", "HISS in our DFT code: both charges' relaxations, the points of both curves, and the searches for lower electronic states (144 atoms): 443 s on one H100.", "HISS relaxation of the perfect supercell, and band edges in the primitive cell, in our DFT code (144 atoms): 34 s on one H200.", "r²SCAN in our DFT code: both charges' relaxations, the points of both curves, and the searches for lower electronic states (144 atoms): 1,720 s on 32 vCPUs (Intel Xeon Platinum 8488C).", "r²SCAN relaxation of the perfect supercell, and band edges in the primitive cell, in our DFT code (144 atoms): 17 s on 32 vCPUs (AMD EPYC)."]}